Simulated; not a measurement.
{"formula": "Cd2Sn2SbP3", "space_group": "C2", "property": "point defect", "of": {"defect": "Li on Cd's site"}, "method": {"name": "r²SCAN+rVV10 supercell at one k-point, searched from several starting structures in PBEsol, corrected for its size, and set against HSE06's band edges", "program": "VASP 6.6.1, with our DFT code for the band edges and the permittivity, and pydefect 0.10.1 for the correction", "known_error": "Twenty-four acceptors' levels were 0.26 eV from measured ones on average, and mostly too deep; formation energies were 0.5 eV off for Schottky and Frenkel pairs, nearly all in halides, and a like calculation of neutral oxygen vacancies was 0.8 eV off."}, "notes": ["Charges from +1 to −1 were calculated, in a supercell of 48 atoms whose images lie 11.3 Å apart. There, at one mean-value k-point, away from Γ, VASP relaxed eight defect structures with PBEsol, and then, with r²SCAN+rVV10, the best at each charge that the defect held. A relaxation stops, often at its first step in the second functional, once it is predicted to gain under 4 meV more in the first or 8 meV in the second, and that gain is counted. One that runs out of steps may have up to 50 meV left. The size correction (after Kumagai and Oba) uses a static permittivity of 13.3 to 14.7 by axis, from our DFT code's perturbation theory with r²SCAN. That functional gives this crystal a direct gap of only 0.48 eV, so the permittivity is a rough one, from a coarse k-mesh that avoids the points of high symmetry.", "Only the nearest neighbours are listed, so longer bonds may be left out."], "caution": "The crystal's structure or ground state is in some doubt; see the notes after the results.", "structure": {"cell": {"a": 13.273, "b": 6.029, "c": 6.097, "beta": 116.65}, "sites": [["Cd", "4c", 0.1358, 0, 0.8632], ["Sn", "4c", 0.1286, 0.5332, 0.3909], ["Sb", "2a", 0, 0.2603, 0], ["P", "2b", 0, 0.7672, 0.5], ["P", "4c", 0.2505, 0.2739, 0.7393]], "relaxed_in": "r²SCAN+rVV10", "starting_structure": "a calculated one from the Open Quantum Materials Database"}, "values": {"host_band_gap_eV": 0.8, "stable_charges": [0, -1], "transition_levels": [{"charges": "0/-1", "above_valence_band_eV": 0.03, "below_conduction_band_eV": 0.78, "kind": "shallow acceptor"}], "formation_energy_with_fermi_level_at_valence_band_top_eV": {"0": 1.18, "-1": 1.21}, "formation_energy_with_fermi_level_in_mid_gap_eV": 0.81, "growth_for_these_energies": {"favours_the_defect": "most", "chemical_potentials_from_elements_at_0_K_eV": {"Li": -1.25, "Cd": -0.2}, "in_equilibrium_with": ["the phases into which the crystal would decompose, in its place", "elemental Sb", "solid CdSnP₂ from the Materials Project", "solid CdSnSb₂ from the Materials Project", "solid SnSb from the Materials Project", "solid LiCdP from OQMD"]}}, "ground_state": {"method": "r²SCAN+rVV10", "program": "our DFT code", "energy_above_hull_meV_per_atom": 25, "magnetic_order": "none"}, "notes_on_the_results": {"notes": ["Aligned by the mean electrostatic potential, HSE06's valence-band top lies 0.21 eV below r²SCAN+rVV10's, and its conduction-band bottom 0.14 eV above r²SCAN+rVV10's, whose gap is 0.45 eV with the supercell's settings. These values leave out spin–orbit coupling, which narrows the ground state's gap by 0.05 eV. Unless it is said below, a deep level stays put while those edges move, so its depth changes by that edge's shift.", "The level (0/−1) is shallow: no deeper state of its hole was found by a search that began in PBEsol, and a hydrogen-like model with a calculated band mass of 0.38 free-electron masses binds it by roughly 0.026 eV.", "At a charge of −1, it has 3 P at 2.46 to 2.50 Å and 1 Sb at 2.68 Å, where Cd had 3 P at 2.56 to 2.59 Å and 1 Sb at 2.78 Å.", "These energies put the crystal 25 meV per atom above its competing phases of other formulas, which is within the functional's error, so it is taken as level with them, which narrows the chemical potentials' range or fixes them.", "The remaining notes are on the crystal's structure and ground state.", "In r²SCAN+rVV10, a gap as narrow as this crystal's is often half the real one, or less."]}, "run_times": {"this_property": ["Our DFT code, r²SCAN single point, 2 runs (8 atoms): 21 s (50 k-points) and 29 s (200 k-points) on 4 vCPUs.", "Our DFT code, r²SCAN single point with band energies, 2 runs (8 atoms, 120 k-points): 11 s (bands at 5 k-points) and 71 s (bands at 180 k-points) on 4 vCPUs.", "Our DFT code, HSE06 single point with band energies (8 atoms, 75 k-points, bands at 1 k-point): 83 s on 16 vCPUs (AMD EPYC).", "Our DFT code, r²SCAN single point with band energies (8 atoms, 5×5×5 k-mesh, bands at 4 k-points): 10 s on 4 vCPUs (AMD EPYC 9R45).", "Our DFT code, r²SCAN DFPT permittivity and Born charges with their ground state (8 atoms, 48 k-points): 8.2 min on 4 vCPUs (Intel Xeon Platinum 8488C).", "Our DFT code, r²SCAN DFPT Γ-point phonons with their ground state (8 atoms, 48 k-points): 40 min on 4 vCPUs (Intel Xeon 6975P-C).", "pydefect, finite-size charge corrections, 7 runs: 2 s each on 4 vCPUs (AMD EPYC), summing to 14 s.", "Its runs, timed or not, include those on the perfect crystal, and any on an element, but not those behind its hull of competing phases."]}}